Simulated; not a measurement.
{"material": "amorphous SiO₂/largely crystalline HfO₂ with an oxide layer of 50% Ga and 50% V", "family": "dipole layers between amorphous silica and largely crystalline hafnia", "design": {"dopant": "V", "codopant": "Ga", "share": 50}, "added_cations_1e14_per_cm2": {"Ga": 3.63, "V": 3.63}, "method": "Learned potentials made this structure. NEP89 quenched the two films, and PET-MAD relaxed them, and then, with every mass set to 25 u, melted the middle of the stack at 5000 K, held it at 3200 K for 4.5 ps, cooled it to 1400 K in 9 ps and then to 100 K, and relaxed it. r²SCAN at 500 eV (PAW, Γ point, dipole correction) then relaxed it for up to 12 steps, towards 0.12 eV/Å. Atoms tagged 0 stayed where the potentials put them, and those tagged 2 moved as one body. The undoped stacks' and crystalline oxides' values were calculated beforehand in the DFT code, with the same PAW files. A threshold shift is the vacuum step of a blank, which is the same stack with a layer of HfO₂, less this stack's.", "check_against_measurements": "This method missed its check: for six elements, differences between mean shifts were 0.32 V off, where 0.25 was allowed and predicting no change gives 0.44. That supports a large change's direction, and not its size. The other quantities are unchecked. No measured shift was compared for Ga. No measured shift was compared for V.", "limits": "There is no silicon channel, gate metal or fixed charge, and the layer was put at the interface by hand. The potentials have no explicit long-range electrostatics. PET-MAD's energies favour large dipoles more than r²SCAN's do, so it probably exaggerates differences between layers. The slab's free faces can set its gap. The melt's height is fixed by an assumed volume for each oxide, which the added thickness mostly repeats.", "note": "This is one small glass. Its step scatters from glass to glass by 0.6 to 1.2 V, depending on the layer, so only the mean of many is a prediction. A state's shares are as the DFT code divides it among the atoms, and another division would give other shares.", "zero_of_the_shifts": "The blank only adds HfO₂ to HfO₂, which should shift nothing, yet its vacuum step lies 0.26 ± 0.05 V from that of the stack with no layer, for an unknown cause. So the zero of these shifts is unsure by about that much, and those from the blank were mostly more negative than the measured ones. This layer's mean shift is negative from the blank and positive from the stack with no layer, so the calculation doesn't show which way it moves a threshold.", "threshold_shift_of_all_cells_V": {"mean": -0.063, "standard_error": 0.073, "cells": 124, "mean_from_the_stack_with_no_layer": 0.216}, "r2SCAN": {"vacuum_step_hafnia_less_silica_eV": -1.696, "slab_gap_eV": 2.583, "highest_filled_state_shares": {"O": 0.94, "Si": 0.0, "Hf": 0.04, "Ga": 0.02, "V": 0.0}, "lowest_empty_state_shares": {"O": 0.25, "Si": 0.01, "Hf": 0.03, "Ga": 0.0, "V": 0.71}, "threshold_shift_V": 0.407, "largest_force_left_eV_per_angstrom": 0.081, "dopants": {"Ga": {"effective_coordination_number": 3.83, "oxygen_bond_angstrom": 1.85, "share_of_its_oxygens_on_Si": 0.13, "share_of_its_oxygens_on_Hf": 0.6}, "V": {"effective_coordination_number": 4.05, "oxygen_bond_angstrom": 1.727, "share_of_its_oxygens_on_Si": 0.12, "share_of_its_oxygens_on_Hf": 0.65}}, "Si_O_Si_bridges": 46, "oxygens_on_one_Si": 4, "O_O_bonds": 0}, "structure_from_the_learned_potentials": {"cell_angstrom": [10.5, 10.5, 29.0], "elements": "O O O Si O Si Si Si Si O O O Si O O Si O O Si O Si O O Si O Si O Si O Si O O O O O Si O O Si O Si O O O O O O Si O O O O O O O Si O Si Si Si Si O Si O O O O O Si O O O O Hf O Hf Hf O O O O O O O O O Hf Hf O O O Hf O Hf O O O O Hf O Hf O O O Hf O Hf Hf O O O O Hf Hf Hf O Hf Hf O Hf O O O Hf Hf Hf O O O Hf O Hf O O O O O O O O Hf O O O O O O Ga V O O Ga O O O O O Ga V O Ga O V O V O O O", "tags": "101001111001011111000011000010001111110101010010000100011110101101010100221221221222211121211122222122112111212212211112111122121221112121111222111111111111111111111111", "positions_angstrom": [[2.401, 4.86, 10.205], [8.64, 5.703, 7.398], [2.024, 9.725, 9.001], [5.654, 4.928, 6.588], [6.681, 10.021, 8.697], [6.128, 1.036, 8.966], [0.66, 4.653, 12.615], [2.651, 6.102, 11.202], [1.315, 4.613, 9.032], [6.353, 4.644, 8.034], [8.553, 8.902, 7.279], [1.026, 3.174, 12.043], [1.719, 0.686, 8.378], [7.173, 2.115, 9.662], [7.892, 6.399, 11.843], [9.019, 0.075, 11.18], [4.836, 0.959, 9.975], [10.266, 1.11, 11.298], [2.967, 1.622, 5.809], [2.766, 3.223, 5.498], [8.082, 9.222, 8.777], [2.188, 3.916, 7.867], [7.892, 7.89, 9.676], [0.666, 2.346, 10.697], [8.873, 7.211, 5.25], [7.969, 4.474, 8.244], [9.904, 9.843, 5.238], [2.728, 4.519, 6.452], [10.162, 5.352, 11.532], [0.227, 0.651, 5.779], [0.451, 7.987, 6.62], [4.494, 1.259, 5.316], [8.128, 3.63, 11.889], [9.063, 10.228, 9.586], [8.282, 4.837, 9.735], [2.754, 8.327, 9.29], [1.712, 1.604, 9.712], [6.203, 8.302, 11.695], [8.563, 2.838, 5.856], [3.279, 1.81, 12.254], [8.208, 5.837, 5.827], [4.075, 6.255, 17.191], [2.876, 1.287, 7.404], [5.727, 2.67, 11.738], [8.455, 3.114, 7.47], [5.592, 3.574, 5.722], [1.948, 5.666, 12.614], [9.53, 8.482, 6.066], [0.432, 0.506, 7.395], [6.58, 5.996, 5.779], [1.726, 0.815, 5.117], [2.007, 7.419, 10.447], [4.114, 5.325, 6.713], [0.811, 6.047, 8.406], [7.326, 1.817, 5.441], [7.713, 7.915, 11.299], [5.044, 0.34, 12.68], [4.688, 1.43, 11.515], [4.635, 7.971, 11.507], [1.43, 6.865, 7.154], [7.253, 2.403, 11.288], [1.761, 5.754, 6.003], [8.61, 5.064, 11.27], [0.202, 3.543, 9.612], [8.563, 4.352, 5.171], [4.244, 6.378, 11.381], [5.712, 1.647, 7.555], [4.184, 8.61, 10.05], [5.797, 2.002, 5.984], [8.772, 9.071, 11.857], [2.737, 7.598, 7.784], [9.898, 2.016, 5.475], [8.207, 3.096, 22.069], [9.681, 10.095, 23.454], [9.533, 9.851, 19.217], [9.683, 3.096, 23.454], [1.844, 8.345, 22.351], [1.423, 8.296, 20.176], [0.477, 4.844, 23.822], [2.957, 6.595, 22.066], [3.83, 2.894, 19.434], [5.678, 6.597, 21.872], [8.536, 1.347, 23.882], [3.285, 4.846, 23.88], [8.205, 6.599, 22.07], [1.259, 1.398, 20.194], [3.137, 1.739, 17.969], [6.379, 10.497, 16.194], [0.476, 8.346, 23.825], [4.679, 10.32, 15.048], [5.677, 10.096, 21.873], [0.971, 10.087, 19.392], [5.566, 7.919, 15.637], [8.219, 4.959, 18.555], [0.43, 3.095, 21.866], [5.725, 1.345, 23.829], [2.959, 3.096, 22.066], [8.536, 8.348, 23.883], [4.431, 3.094, 23.456], [2.297, 0.782, 14.614], [7.094, 1.347, 22.358], [3.284, 1.346, 23.879], [9.722, 4.877, 19.92], [6.413, 1.346, 20.162], [7.096, 4.846, 22.356], [1.706, 6.389, 18.101], [3.085, 4.793, 18.477], [5.225, 9.97, 19.771], [0.428, 10.094, 21.867], [4.97, 1.343, 17.106], [0.428, 6.596, 21.867], [8.537, 4.848, 23.882], [5.598, 3.16, 16.251], [7.092, 8.347, 22.359], [1.846, 4.844, 22.351], [9.182, 2.907, 18.484], [0.457, 6.524, 19.766], [8.144, 8.633, 18.608], [1.714, 4.872, 20.185], [4.428, 10.095, 23.457], [7.296, 1.829, 16.066], [2.687, 8.323, 15.668], [7.068, 4.812, 20.24], [0.797, 0.122, 15.734], [1.845, 1.346, 22.35], [9.681, 6.596, 23.454], [6.996, 8.269, 20.224], [5.726, 4.845, 23.826], [7.312, 9.702, 14.375], [4.429, 6.594, 23.456], [5.68, 3.095, 21.872], [5.747, 3.212, 19.795], [10.134, 9.402, 14.581], [1.598, 3.279, 18.144], [3.283, 8.346, 23.878], [9.257, 6.917, 18.63], [0.476, 1.346, 23.822], [4.422, 8.188, 19.748], [4.63, 5.21, 19.649], [8.47, 7.06, 14.809], [0.343, 3.166, 19.666], [2.956, 10.096, 22.067], [8.205, 10.097, 22.07], [5.724, 8.346, 23.832], [10.38, 4.522, 14.005], [7.801, 0.961, 11.804], [0.592, 6.585, 15.663], [8.937, 2.621, 16.649], [5.612, 6.49, 16.603], [8.276, 9.257, 16.608], [4.66, 2.442, 14.524], [4.173, 8.608, 14.58], [6.582, 3.696, 17.975], [8.846, 4.549, 16.502], [0.626, 8.774, 17.241], [3.785, 3.609, 16.95], [3.832, 8.406, 12.85], [9.567, 5.605, 15.173], [1.545, 7.496, 16.658], [6.729, 6.618, 18.005], [5.525, 6.788, 19.962], [6.369, 9.725, 18.08], [8.583, 8.784, 14.949], [3.485, 0.172, 19.205], [3.858, 1.141, 13.86], [5.952, 5.129, 15.652], [1.507, 0.541, 17.581], [10.124, 1.605, 15.79]]}, "structure_after_r2SCAN": {"cell_angstrom": [10.5, 10.5, 29.0], "elements": "O O O Si O Si Si Si Si O O O Si O O Si O O Si O Si O O Si O Si O Si O Si O O O O O Si O O Si O Si O O O O O O Si O O O O O O O Si O Si Si Si Si O Si O O O O O Si O O O O Hf O Hf Hf O O O O O O O O O Hf Hf O O O Hf O Hf O O O O Hf O Hf O O O Hf O Hf Hf O O O O Hf Hf Hf O Hf Hf O Hf O O O Hf Hf Hf O O O Hf O Hf O O O O O O O O Hf O O O O O O Ga V O O Ga O O O O O Ga V O Ga O V O V O O O", "tags": "101001111001011111000011000010001111110101010010000100011110101101010100221221221222211121211122222122112111212212211112111122121221112121111222111111111111111111111111", "positions_angstrom": [[2.43, 4.876, 10.183], [8.64, 5.703, 7.398], [2.039, 9.728, 9.002], [5.654, 4.928, 6.588], [6.681, 10.021, 8.697], [6.147, 1.044, 8.961], [0.719, 4.667, 12.588], [2.701, 6.11, 11.183], [1.324, 4.618, 9.03], [6.353, 4.644, 8.034], [8.553, 8.902, 7.279], [1.057, 3.17, 12.042], [1.719, 0.686, 8.378], [7.238, 2.088, 9.637], [7.962, 6.38, 11.845], [9.064, 0.053, 11.172], [4.86, 1.006, 9.984], [10.302, 1.096, 11.297], [2.967, 1.622, 5.809], [2.766, 3.223, 5.498], [8.082, 9.222, 8.777], [2.188, 3.916, 7.867], [7.932, 7.882, 9.672], [0.686, 2.344, 10.695], [8.873, 7.211, 5.25], [7.969, 4.474, 8.244], [9.904, 9.843, 5.238], [2.728, 4.519, 6.452], [10.235, 5.359, 11.485], [0.227, 0.651, 5.779], [0.451, 7.987, 6.62], [4.494, 1.259, 5.316], [8.268, 3.586, 11.858], [9.079, 10.219, 9.581], [8.292, 4.832, 9.734], [2.781, 8.335, 9.278], [1.736, 1.6, 9.718], [6.268, 8.292, 11.672], [8.563, 2.838, 5.856], [3.418, 2.006, 12.317], [8.208, 5.837, 5.827], [4.442, 6.479, 17.167], [2.876, 1.287, 7.404], [5.84, 2.721, 11.698], [8.455, 3.114, 7.47], [5.592, 3.574, 5.722], [2.017, 5.66, 12.592], [9.53, 8.482, 6.066], [0.432, 0.506, 7.395], [6.58, 5.996, 5.779], [1.726, 0.815, 5.117], [2.051, 7.434, 10.451], [4.114, 5.325, 6.713], [0.811, 6.047, 8.406], [7.326, 1.817, 5.441], [7.779, 7.893, 11.294], [5.076, 0.411, 12.666], [4.754, 1.521, 11.512], [4.696, 7.987, 11.467], [1.43, 6.865, 7.154], [7.348, 2.389, 11.255], [1.761, 5.754, 6.003], [8.68, 5.05, 11.254], [0.22, 3.538, 9.615], [8.563, 4.352, 5.171], [4.291, 6.396, 11.36], [5.712, 1.647, 7.555], [4.229, 8.608, 10.009], [5.797, 2.002, 5.984], [8.839, 9.049, 11.863], [2.737, 7.598, 7.784], [9.898, 2.016, 5.475], [8.487, 3.422, 22.048], [9.96, 10.421, 23.433], [9.817, 10.104, 19.136], [9.962, 3.421, 23.433], [2.123, 8.671, 22.33], [1.709, 8.607, 20.149], [0.756, 5.169, 23.8], [3.236, 6.921, 22.045], [4.111, 3.216, 19.378], [5.957, 6.923, 21.851], [8.815, 1.672, 23.861], [3.564, 5.171, 23.859], [8.485, 6.924, 22.049], [1.532, 1.734, 20.193], [3.386, 2.016, 17.939], [6.608, 10.74, 16.146], [0.756, 8.672, 23.804], [4.871, 10.486, 15.05], [5.956, 10.421, 21.852], [1.224, 10.416, 19.45], [5.863, 8.111, 15.521], [8.506, 5.27, 18.536], [0.71, 3.42, 21.845], [6.004, 1.671, 23.808], [3.238, 3.421, 22.045], [8.816, 8.673, 23.862], [4.71, 3.42, 23.435], [2.52, 1.059, 14.746], [7.374, 1.672, 22.337], [3.563, 1.672, 23.858], [10.016, 5.204, 19.9], [6.705, 1.665, 20.145], [7.375, 5.172, 22.335], [1.983, 6.68, 18.031], [3.384, 5.078, 18.427], [5.518, 10.313, 19.738], [0.707, 10.42, 21.846], [5.204, 1.579, 17.067], [0.708, 6.922, 21.846], [8.817, 5.174, 23.86], [5.859, 3.406, 16.223], [7.372, 8.673, 22.338], [2.125, 5.17, 22.33], [9.453, 3.219, 18.49], [0.759, 6.837, 19.726], [8.408, 8.889, 18.538], [2.01, 5.198, 20.151], [4.707, 10.421, 23.436], [7.533, 2.067, 16.06], [2.996, 8.379, 15.598], [7.352, 5.122, 20.214], [0.968, 0.36, 15.774], [2.124, 1.672, 22.329], [9.961, 6.922, 23.433], [7.294, 8.561, 20.191], [6.005, 5.171, 23.805], [7.517, 9.983, 14.328], [4.708, 6.92, 23.435], [5.96, 3.42, 21.851], [6.022, 3.527, 19.771], [10.333, 9.698, 14.495], [1.866, 3.578, 18.119], [3.563, 8.671, 23.857], [9.57, 7.212, 18.582], [0.756, 1.672, 23.801], [4.707, 8.534, 19.771], [4.915, 5.53, 19.627], [8.712, 7.311, 14.717], [0.622, 3.497, 19.645], [3.235, 10.422, 22.046], [8.484, 10.422, 22.049], [6.004, 8.671, 23.81], [10.424, 4.601, 13.975], [7.841, 0.934, 11.786], [0.827, 6.712, 15.565], [9.138, 2.904, 16.67], [5.95, 6.711, 16.52], [8.516, 9.476, 16.53], [4.949, 2.6, 14.512], [4.449, 8.783, 14.483], [6.846, 3.969, 17.95], [9.072, 4.816, 16.491], [0.832, 9.009, 16.999], [4.052, 3.869, 16.905], [3.934, 8.465, 12.816], [9.751, 5.82, 15.101], [1.762, 7.687, 16.53], [7.079, 6.908, 17.901], [5.776, 7.114, 19.96], [6.638, 9.998, 18.039], [8.803, 9.041, 14.856], [3.769, 0.519, 19.24], [4.039, 1.337, 13.907], [6.266, 5.336, 15.576], [1.753, 0.767, 17.615], [10.32, 1.839, 15.872]]}, "run_times": ["melt and quench of 2 cells with the learned potential PET-MAD, 64 runs (168 atoms): 2,579 to 6,578 s each on 4 vCPUs (AMD EPYC, Intel Xeon).", "r²SCAN relaxation, 128 runs (168 atoms): 126 to 1,663 s each on 16 vCPUs (AMD EPYC, Intel Xeon).", "HSE06 single point, 4 runs (168 atoms): 616 to 1,709 s each on 16 vCPUs (AMD EPYC, Intel Xeon)."]}